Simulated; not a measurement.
{"formula": "Mn2Pd8Pt", "space_group": "C2/m", "property": "altermagnetism and spin splitting", "method": {"name": "r²SCAN", "program": "dft", "known_error": "Its classing of a given order agreed with a second analysis for all 137 antiferromagnets in our tests, so it is as sure as the calculated order and structure."}, "notes": ["In the calculated order, spins are opposed in all of the Mn–Mn pairs at 2.86 Å and in none at 3.93 Å. The real crystal's pattern can be another.", "The values leave out spin–orbit coupling.", "The remaining notes are on the crystal's structure and ground state.", "r²SCAN can give a metal moments that are too large, or that the real one lacks, and can choose the wrong order."], "values": {"is_altermagnet": false, "largest_spin_moment_within_a_sphere_μB": 4.14}, "structure": {"cell": {"a": 14.02, "b": 3.931, "c": 6.163, "beta": 105.38}, "sites": [["Mn", "4i", 0.275, 0, 0.3552], ["Pd", "4i", 0.0959, 0, 0.4583], ["Pd", "4i", 0.1812, 0, 0.9125], ["Pd", "4i", 0.3584, 0, 0.8053], ["Pd", "4i", 0.4546, 0, 0.2707], ["Pt", "2a", 0, 0, 0]], "relaxed_in": "r²SCAN", "starting_structure": "a calculated one from the Alexandria database"}, "ground_state": {"method": "r²SCAN", "program": "dft", "energy_above_hull_meV_per_atom": 35, "magnetic_order": "antiferromagnetic"}, "notes_on_the_results": {"notes": ["It isn't an altermagnet, since an inversion takes one spin's atoms to the other's, which makes the two spins' bands the same at every k-point. None of the orders that were searched is one."]}}